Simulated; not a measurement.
{"formula": "LaN", "space_group": "P6_3mc", "property": "Pockels effect", "method": {"name": "r²SCAN perturbation theory for χ⁽²⁾, the Raman tensors, the Born charges and the vibrations at Γ, in a clamped cell at 0 K and at low optical frequency", "program": "The DFT code, with our own scripts for combining those by Veithen, Gonze and Ghosez's formula", "known_error": "In our tests on three crystals whose gaps in r²SCAN are under 1.5 eV, CdSe's r was 0.9 times the measured one, GaAs's 1.4 times, and CuCl's had the wrong sign."}, "notes": ["r is in Voigt's notation, with x along a and z along c. Symmetry gives the entries that aren't listed, and all change sign in the inverted crystal.", "Each largest value is over all polarisations of the light and directions of the field. The field's sense, which isn't given, is the one that makes r positive, and its parts' signs follow that.", "A field E changes the refractive index n by −n³rE/2.", "The remaining notes are on the crystal's structure and ground state.", "The gap in r²SCAN is typically 20 to 30% too narrow, by our tests."], "caution": "The crystal's structure or ground state is in some doubt; see the notes after the results.", "values": {"largest_r_pm_per_V": 9.11, "largest_n3r_pm_per_V": 149, "largest_n3r_over_the_permittivity_along_the_field_pm_per_V": 7.32, "of_the_largest_r": {"light_polarised": "along c", "field": "along c", "electrons_part_pm_per_V": 3.35, "ions_part_pm_per_V": 5.76, "clamped_permittivity_along_the_field": 20.3, "vibrations_that_give_most": [{"frequency_cm-1": 282, "part_pm_per_V": 5.76, "kinetic_energy": "91% on N"}]}, "r_pm_per_V": {"r33": -9.11, "r13": 7.01, "r51": 2.74}, "electrons_parts_pm_per_V": {"r33": -3.35, "r13": 1.27, "r51": 1.31}, "ions_parts_pm_per_V": {"r33": -5.76, "r13": 5.73, "r51": 1.43}, "refractive_indices_for_light_polarised": {"across c": 2.569, "along c": 2.538}}, "structure": {"cell": {"a": 4.157, "c": 5.857}, "sites": [["La", "2b", "1/3", "2/3", 0], ["N", "2b", "1/3", "2/3", 0.4207]], "relaxed_in": "r²SCAN", "starting_structure": "a calculated one from the Alexandria database"}, "ground_state": {"method": "r²SCAN", "program": "dft", "energy_above_hull_meV_per_atom": 26, "magnetic_order": "none"}, "notes_on_the_results": {"notes": ["The electrons' response keeps r²SCAN's own gap, which is about 1.4 eV on its k-mesh, though a mesh can miss the band edges. The cell is clamped, as above its acoustic resonances, so the part that a piezoelectric strain adds is left out.", "The product n³r is largest for about the same light and field as r.", "The ratio of n³r to the clamped permittivity along the field is largest for about the same light and field as r.", "The remaining notes are on the crystal's structure and ground state.", "The crystal lies 26 meV per atom above another structure of this formula, one from our own calculations in space group I4mm.", "Another structure of this formula, a measured one (COD 1537959) in space group Fm-3m, lies 15 meV per atom below the crystal."]}, "run_times": {"this_property": ["r²SCAN DFPT Raman tensors and χ⁽²⁾ with their ground state (4 atoms, 144 k-points, 486-point k-mesh for the density and further k-points of its own for the field's response): 59 s on 16 vCPUs (Intel Xeon).", "r²SCAN DFPT Γ-point phonons, permittivity and Born charges with their ground state (4 atoms, 245 k-points, further k-points of its own for the field's response): 39 s on 4 vCPUs (Intel Xeon).", "Together these used 18 vCPU-minutes."]}}